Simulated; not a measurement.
{"formula": "Mg3In5Ga3", "space_group": "P-62m", "property": "orbital make-up of the electronic states", "method": {"name": "r²SCAN, with Löwdin's projections of the states", "program": "our DFT code", "known_error": "In our tests on 61 crystals, our DFT code and VASP agreed within 0.05 eV on a centre and 1 point on a share nine times in ten, but another choice of orbitals often changes a share by 10 to 60% of itself, and typically moves a centre by 0.1 eV, or by 0.3 for an early metal's d and 0.7 for a metal's p."}, "notes": ["Our DFT code projects the states on free atoms' orbitals, made orthogonal by Löwdin's method, and our own script averages over energy, so counts and shares are approximate.", "A shell's centre is the mean energy of the middle 80% of its filled states, over all its element's atoms, and its marks are the means around their 10% and 90% points. Its count includes its share of the bonds, so a formally empty shell has one too.", "Energies are from the Fermi level, and states are counted down to −17 eV. A shell may have gaps between its marks, so its centre is a mean and needn't be a level. Weight in a distant band can pull a mark far out, and the centre too.", "Densities of states are of both spins, and are converged to about 5%, except beside narrow peaks and in dips. Those at the Fermi level are averaged over about 0.1 eV, so beside a steep edge they take in its tail.", "The rest of the states lies in shells that aren't named, such as most elements' outer s, or in no orbital, as between the atoms. Most metals' empty p shells aren't projected on, so their neighbours' counts and shares take in part of that weight.", "These states are calculated without spin–orbit coupling, which would split In 5p."], "structure": {"cell": {"a": 9.763, "c": 3.069}, "sites": [["Mg", "3f", 0.3932, 0, 0], ["In", "2d", "1/3", "2/3", 0.5], ["In", "3g", 0.6602, 0, 0.5], ["Ga", "3g", 0.1561, 0, 0.5]], "relaxed_in": "r²SCAN", "starting_structure": "a calculated one from the Alexandria database"}, "values": {"filled_shells": {"In 5s": {"electrons_per_atom": 1.3, "centre_eV": -5.12, "lower_mark_eV": -8.4, "upper_mark_eV": -1.3}, "In 5p": {"electrons_per_atom": 2.2, "centre_eV": -3.16, "lower_mark_eV": -7.3, "upper_mark_eV": -0.5}, "Ga 4s": {"electrons_per_atom": 1.3, "centre_eV": -6.01, "lower_mark_eV": -9.6, "upper_mark_eV": -1.5}, "Ga 4p": {"electrons_per_atom": 2.3, "centre_eV": -3.32, "lower_mark_eV": -7.9, "upper_mark_eV": -0.6}}, "states_at_the_fermi_level_per_eV_per_atom": 0.39, "mean_states_per_eV_per_atom_in_ranges_from_the_fermi_level": {"−1.5 to 0 eV": 0.41, "−0.3 to 0 eV": 0.41, "0 to 0.3 eV": 0.4, "0 to 1.5 eV": 0.38}, "shares_at_the_fermi_level_percent": {"In 5p": 51, "Ga 4p": 23, "In 5s": 10, "Ga 4s": 5, "the rest": 11}, "states_at_the_fermi_level_per_eV_per_atom_of_its_element": {"In 5s": 0.084, "In 5p": 0.43, "Ga 4s": 0.075, "Ga 4p": 0.33}}, "ground_state": {"method": "r²SCAN", "program": "our DFT code", "energy_above_hull_meV_per_atom": 112, "magnetic_order": "none"}, "notes_on_the_results": {"notes": ["Within 1.5 eV of the Fermi level the density of states, per eV and atom and averaged over about 0.1 eV, is highest (0.48) at −0.60 eV. Within 1.5 eV of the Fermi level it is lowest (0.31) at +1.25 eV."]}, "run_times": {"this_property": ["Our DFT code, r²SCAN single point with density of states (11 atoms, 300 k-points, 1,344-point k-mesh for the density of states): 23 s on 16 vCPUs (AMD EPYC)."]}}